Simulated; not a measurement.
{"formula": "CsRe3Se4Br2", "space_group": "P2_1/c", "property": "spin–orbit splittings at the band edges", "method": {"name": "r²SCAN with spin–orbit coupling", "program": "dft", "known_error": "In our tests on 11 semiconductors with no atom heavier than tellurium, r²SCAN's split-off energies were typically 5% under the measured ones (in Carrier and Wei, arXiv:cond-mat/0403409), while its gaps are usually too narrow, and its spin splittings have had only one test against measurement (Sakano et al., arXiv:1205.3005)."}, "notes": ["The bands, and so the gap, were made self-consistent with spin–orbit coupling, with no atom moved.", "The crystal has an inversion, which with time reversal keeps every level twofold, so no band's spins are split.", "Coordinates of k are in the reciprocal axes of the conventional cell.", "The remaining notes are on the crystal's structure and ground state.", "The gap in r²SCAN+rVV10 is typically 20 to 30% too narrow, by our tests."], "structure": {"cell": {"a": 6.573, "b": 18.624, "c": 9.945, "beta": 115.35}, "sites": [["Cs", "4e", 0.042, 0.1892, 0.0477], ["Re", "4e", 0.1438, 0.58, 0.1115], ["Re", "4e", 0.174, 0.0609, 0.6541], ["Re", "4e", 0.2115, 0.0046, 0.4261], ["Se", "4e", 0.1045, 0.522, 0.3307], ["Se", "4e", 0.1785, 0.6288, 0.8844], ["Se", "4e", 0.237, 0.1383, 0.466], ["Se", "4e", 0.4835, 0.0149, 0.2966], ["Br", "4e", 0.3305, 0.695, 0.2549], ["Br", "4e", 0.4081, 0.147, 0.8636]], "relaxed_in": "r²SCAN+rVV10", "starting_structure": "a measured one from the Crystallography Open Database"}, "values": {"r²SCAN_gap_without_the_coupling_eV": 1.62, "r²SCAN_gap_with_the_coupling_eV": 1.54, "valence_top_at": "near k = (0.17, 0.5, −0.33)", "conduction_bottom_at": "near k = (0.5, 0.17, −0.5)", "valence_spin_splitting_meV": 0, "valence_spin_splitting_coefficient_α_eV_Å": 0, "conduction_spin_splitting_meV": 0, "conduction_spin_splitting_coefficient_α_eV_Å": 0}, "ground_state": {"method": "r²SCAN+rVV10", "program": "dft", "energy_above_hull_meV_per_atom": 0, "magnetic_order": "none"}, "notes_on_the_results": {"notes": ["Without the coupling, neither edge is a threefold level that lies clear of the other bands, so no split-off energy is given."]}, "run_times": {"this_property": ["r²SCAN single point (40 atoms, 10 k-points): 41 s on 4 vCPUs (Intel Xeon).", "r²SCAN single point (40 atoms, 40 k-points): 47 s on 16 vCPUs (Intel Xeon).", "r²SCAN single point with band energies, 3 runs (40 atoms, 10 k-points): from 38 s (bands at 27 k-points) to 85 s (bands at 31 k-points) on 16 vCPUs (Intel Xeon), summing to 2.9 min.", "r²SCAN+SOC single point with band energies (40 atoms, 10 k-points, with a search for the band edges over many further k-points): 3.1 min on 16 vCPUs (Intel Xeon).", "Together these used 1.8 vCPU-hours."]}}